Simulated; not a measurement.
{"formula": "AuSn2", "space_group": "R-3m", "property": "orbital make-up of the electronic states", "method": {"name": "r²SCAN, with Löwdin's projections of the states", "program": "our DFT code", "known_error": "In our tests on 61 crystals, our DFT code and VASP agreed within 0.05 eV on a centre and 1 point on a share nine times in ten, but another choice of orbitals often changes a share by 10 to 60% of itself, and typically moves a centre by 0.1 eV, or by 0.3 for an early metal's d and 0.7 for a metal's p."}, "notes": ["Our DFT code projects the states on free atoms' orbitals, made orthogonal by Löwdin's method, and our own script averages over energy, so counts and shares are approximate.", "A shell's centre is the mean energy of the middle 80% of its filled states, over all its element's atoms, and its marks are the means around their 10% and 90% points. Its count includes its share of the bonds, so a formally empty shell has one too.", "Energies are from the Fermi level, and states are counted down to −12 eV, or −17 for Sn 5s and Sn 5p. A shell may have gaps between its marks, so its centre is a mean and needn't be a level. Weight in a distant band can pull a mark far out, and the centre too.", "Densities of states are of both spins, and are converged to about 5%, except beside narrow peaks and in dips. Those at the Fermi level are averaged over about 0.1 eV, so beside a steep edge they take in its tail.", "The rest of the states lies in shells that aren't named, such as most elements' outer s, or in no orbital, as between the atoms. Most metals' empty p shells aren't projected on, so their neighbours' counts and shares take in part of that weight.", "These states are calculated without spin–orbit coupling, which would split Au 5d and Sn 5p.", "The remaining notes are on the crystal's structure and ground state.", "r²SCAN puts grey tin, the reference for Sn, about 0.1 eV per atom too far below white tin, the metal (against the real difference in Mehl et al., arXiv:2010.07168). So a metal's formation energy can be about 0.1 eV too high for each Sn atom, as our fit to measured intermetallics also finds, with a wide scatter. That changes its energy above the hull only where elemental Sn is a competing phase."], "structure": {"cell": {"a": 4.963, "c": 10.596}, "sites": [["Au", "3a", 0, 0, 0], ["Sn", "6c", 0, 0, 0.2642]], "relaxed_in": "r²SCAN", "starting_structure": "a calculated one from the Alexandria database"}, "values": {"filled_shells": {"Au 5d": {"electrons_per_atom": 9.6, "centre_eV": -5.28, "lower_mark_eV": -6.4, "upper_mark_eV": -3.9}, "Sn 5s": {"electrons_per_atom": 1.7, "centre_eV": -6.96, "lower_mark_eV": -10.0, "upper_mark_eV": -1.8}, "Sn 5p": {"electrons_per_atom": 2.5, "centre_eV": -3.54, "lower_mark_eV": -7.9, "upper_mark_eV": -0.6}}, "states_at_the_fermi_level_per_eV_per_atom": 0.42, "mean_states_per_eV_per_atom_in_ranges_from_the_fermi_level": {"−1.5 to 0 eV": 0.43, "−0.3 to 0 eV": 0.41, "0 to 0.3 eV": 0.38, "0 to 1.5 eV": 0.37}, "shares_at_the_fermi_level_percent": {"Sn 5p": 65, "Sn 5s": 18, "Au 5d": 9, "the rest": 8}, "states_at_the_fermi_level_per_eV_per_atom_of_its_element": {"Au 5d": 0.11, "Sn 5s": 0.11, "Sn 5p": 0.41}}, "ground_state": {"method": "r²SCAN", "program": "our DFT code", "energy_above_hull_meV_per_atom": 60, "magnetic_order": "none"}, "notes_on_the_results": {"notes": ["Within 1.5 eV of the Fermi level the density of states, per eV and atom and averaged over about 0.1 eV, is highest (0.46) at −0.60 eV. Within 1.5 eV of the Fermi level it is lowest (0.34) at +0.50 eV.", "The remaining notes are on the crystal's structure and ground state.", "Another structure of this formula, a measured one (COD 7209398) in space group Pbca, lies 51 meV per atom below the crystal."]}, "run_times": {"this_property": ["Our DFT code, r²SCAN single point with density of states (3 atoms, 9×9×9 k-mesh, 17×17×17 k-mesh for the density of states): 34 s on 4 vCPUs (Intel Xeon)."]}}